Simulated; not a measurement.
{"material": "amorphous Ba₂In₂O₅ on 4H-SiC", "family": "amorphous insulators on GaN and silicon carbide", "design": {"channel": "4H-SiC", "host": "In", "guest": "Ba", "share": 0.5, "nitrogen": 0}, "what": "one periodic stack of amorphous Ba₂In₂O₅ and 4H-SiC(0001), with two interfaces", "formula": "Ba22In22C120H24O67Si120", "method": "Quenched from the melt with the learned potential PET-MAD, and partly relaxed in r²SCAN with the channel's inner planes held. The barriers use this stack's line-up, HSE06 edges for the channel, and dielectric-dependent PBE0 edges for the vibrating glass. The channel is two mirrored halves, whose backs are capped with hydrogen and face each other across a gap.", "check_against_measurements": {"summary": "Barriers for holes were compared with 18 photoemission values from three groups, mostly of simple oxides on GaN. A change of insulator within one group's values was 0.63 eV off, against 1.03 eV for predicting no change, but among the metal oxides alone it was hardly better than predicting no change. Barriers for electrons failed the same check (1.6 eV off, no better than no change), and oxynitrides, the interface's own dipole and the other properties are unchecked.", "properties": {"barrier for holes": {"bar": "missed, with an error in a change of 0.63 eV, where 0.5 was allowed and predicting no change gives 1.03", "least_change_taken_as_resolved": "0.65 eV"}}, "failed": {"barrier for electrons": "an error in a change of 1.63 eV, against a bar of 0.50 and 1.60 for predicting no change"}}, "caveats": ["The hybrid's gaps of these glasses can miss those of real films by about 2 eV either way. Silica's is 9.9 eV against a measured 8.9 (Afanas'ev and Stesmans, 2000), and MgO's barriers on GaN are 2.3 eV for holes and 0.1 for electrons, against a measured 1.2 and 2.8 (Supardan and colleagues, 2019)."], "caution": "Some of these results are doubtful; see the notes after them.", "quench_ps": 13.8, "barriers_ev": {"electrons": 0.024, "holes": 0.631}, "r2scan_gap_at_one_k_point_ev": 1.458, "largest_force_left_ev_angstrom": 0.048, "structure_from_learned_potential": {"lattice_angstrom": [[9.228, 5.328, 0.0], [-9.228, 5.328, 0.0], [0.0, 0.0, 49.657]], "sites_fractional": [["Si", 0.9985, 0.5006, 0.5525], ["Si", 0.1669, 0.8327, 0.5535], ["Si", 0.998, 0.997, 0.5534], ["Si", 0.1628, 0.3308, 0.5518], ["Si", 0.3306, 0.6643, 0.5517], ["Si", 0.3284, 0.1664, 0.5528], ["Si", 0.4979, 0.5002, 0.5524], ["Si", 0.666, 0.8335, 0.5441], ["Si", 0.5004, 0.0035, 0.5531], ["Si", 0.6656, 0.3348, 0.5519], ["Si", 0.8372, 0.6667, 0.5512], ["Si", 0.831, 0.1716, 0.5526], ["C", 0.1667, 0.6677, 0.5395], ["C", 0.3325, 0.0004, 0.5402], ["C", 0.1621, 0.1639, 0.5396], ["C", 0.3322, 0.4989, 0.5394], ["C", 0.4984, 0.8342, 0.5396], ["C", 0.4971, 0.3339, 0.5397], ["C", 0.6668, 0.6658, 0.5392], ["C", 0.8332, 0.0021, 0.5398], ["C", 0.6645, 0.1677, 0.5391], ["C", 0.832, 0.4995, 0.5388], ["C", 0.0015, 0.8342, 0.5396], ["C", 0.9987, 0.3338, 0.5392], ["Si", 0.1661, 0.6667, 0.5015], ["Si", 0.3331, 0.0004, 0.5019], ["Si", 0.166, 0.1658, 0.5015], ["Si", 0.3325, 0.4991, 0.5013], ["Si", 0.4988, 0.8338, 0.5006], ["Si", 0.499, 0.333, 0.5016], ["Si", 0.6666, 0.6655, 0.5004], ["Si", 0.8345, 0.0014, 0.5007], ["Si", 0.6662, 0.1674, 0.5014], ["Si", 0.8334, 0.4996, 0.5012], ["Si", 0.0013, 0.8338, 0.5015], ["Si", 0.9996, 0.3338, 0.5014], ["C", 0.1667, 0.5, 0.4886], ["C", 0.3333, 0.8333, 0.4886], ["C", 0.1667, 1.0, 0.4886], ["C", 0.3333, 0.3333, 0.4886], ["C", 0.5, 0.6667, 0.4886], ["C", 0.5, 0.1667, 0.4886], ["C", 0.6667, 0.5, 0.4886], ["C", 0.8333, 0.8333, 0.4886], ["C", 0.6667, 1.0, 0.4886], ["C", 0.8333, 0.3333, 0.4886], ["C", 0.0, 0.6667, 0.4886], ["C", 0.0, 0.1667, 0.4886], ["Si", 0.1667, 0.5, 0.4505], ["Si", 0.3333, 0.8333, 0.4505], ["Si", 0.1667, 1.0, 0.4505], ["Si", 0.3333, 0.3333, 0.4505], ["Si", 0.5, 0.6667, 0.4505], ["Si", 0.5, 0.1667, 0.4505], ["Si", 0.6667, 0.5, 0.4505], ["Si", 0.8333, 0.8333, 0.4505], ["Si", 0.6667, 1.0, 0.4505], ["Si", 0.8333, 0.3333, 0.4505], ["Si", 0.0, 0.6667, 0.4505], ["Si", 0.0, 0.1667, 0.4505], ["C", 0.1667, 0.6667, 0.4378], ["C", 0.3333, 0.0, 0.4378], ["C", 0.1667, 0.1667, 0.4378], ["C", 0.3333, 0.5, 0.4378], ["C", 0.5, 0.8333, 0.4378], ["C", 0.5, 0.3333, 0.4378], ["C", 0.6667, 0.6667, 0.4378], ["C", 0.8333, 0.0, 0.4378], ["C", 0.6667, 0.1667, 0.4378], ["C", 0.8333, 0.5, 0.4378], ["C", 0.0, 0.8333, 0.4378], ["C", 0.0, 0.3333, 0.4378], ["Si", 0.1667, 0.6667, 0.3997], ["Si", 0.3333, 0.0, 0.3997], ["Si", 0.1667, 0.1667, 0.3997], ["Si", 0.3333, 0.5, 0.3997], ["Si", 0.5, 0.8333, 0.3997], ["Si", 0.5, 0.3333, 0.3997], ["Si", 0.6667, 0.6667, 0.3997], ["Si", 0.8333, 0.0, 0.3997], ["Si", 0.6667, 0.1667, 0.3997], ["Si", 0.8333, 0.5, 0.3997], ["Si", 0.0, 0.8333, 0.3997], ["Si", 0.0, 0.3333, 0.3997], ["C", 1.0, 0.5, 0.3872], ["C", 0.1667, 0.8333, 0.3872], ["C", 0.0, 0.0, 0.3872], ["C", 0.1667, 0.3333, 0.3872], ["C", 0.3333, 0.6667, 0.3872], ["C", 0.3333, 0.1667, 0.3872], ["C", 0.5, 0.5, 0.3872], ["C", 0.6667, 0.8333, 0.3872], ["C", 0.5, 1.0, 0.3872], ["C", 0.6667, 0.3333, 0.3872], ["C", 0.8333, 0.6667, 0.3872], ["C", 0.8333, 0.1667, 0.3872], ["Si", 1.0, 0.5, 0.3491], ["Si", 0.1667, 0.8333, 0.3491], ["Si", 0.0, 0.0, 0.3491], ["Si", 0.1667, 0.3333, 0.3491], ["Si", 0.3333, 0.6667, 0.3491], ["Si", 0.3333, 0.1667, 0.3491], ["Si", 0.5, 0.5, 0.3491], ["Si", 0.6667, 0.8333, 0.3491], ["Si", 0.5, 1.0, 0.3491], ["Si", 0.6667, 0.3333, 0.3491], ["Si", 0.8333, 0.6667, 0.3491], ["Si", 0.8333, 0.1667, 0.3491], ["C", 0.1667, 0.6667, 0.3364], ["C", 0.3333, 0.0, 0.3364], ["C", 0.1667, 0.1667, 0.3364], ["C", 0.3333, 0.5, 0.3364], ["C", 0.5, 0.8333, 0.3364], ["C", 0.5, 0.3333, 0.3364], ["C", 0.6667, 0.6667, 0.3364], ["C", 0.8333, 0.0, 0.3364], ["C", 0.6667, 0.1667, 0.3364], ["C", 0.8333, 0.5, 0.3364], ["C", 0.0, 0.8333, 0.3364], ["C", 0.0, 0.3333, 0.3364], ["H", 0.1667, 0.6667, 0.3148], ["H", 0.3333, 0.0, 0.3148], ["H", 0.1667, 0.1667, 0.3148], ["H", 0.3333, 0.5, 0.3148], ["H", 0.5, 0.8333, 0.3148], ["H", 0.5, 0.3333, 0.3148], ["H", 0.6667, 0.6667, 0.3148], ["H", 0.8333, 0.0, 0.3148], ["H", 0.6667, 0.1667, 0.3148], ["H", 0.8333, 0.5, 0.3148], ["H", 0.0, 0.8333, 0.3148], ["H", 0.0, 0.3333, 0.3148], ["Si", 0.0015, 0.5048, 0.9999], ["Si", 0.1678, 0.8384, 0.9975], ["Si", 0.9999, 0.0013, 0.998], ["Si", 0.1626, 0.3379, 0.9976], ["Si", 0.3327, 0.6694, 0.0088], ["Si", 0.3348, 0.1694, 0.0072], ["Si", 0.5008, 0.5062, 0.9989], ["Si", 0.674, 0.836, 0.9993], ["Si", 0.5018, 0.0028, 0.9968], ["Si", 0.6688, 0.3337, 0.9988], ["Si", 0.8312, 0.6652, 0.9985], ["Si", 0.8307, 0.166, 0.9998], ["C", 0.167, 0.6723, 0.0131], ["C", 0.3353, 0.0019, 0.0121], ["C", 0.1669, 0.171, 0.0115], ["C", 0.3316, 0.5001, 0.0124], ["C", 0.5029, 0.8364, 0.0119], ["C", 0.5021, 0.3383, 0.0121], ["C", 0.6667, 0.6676, 0.0127], ["C", 0.8359, 0.0025, 0.0126], ["C", 0.6644, 0.1663, 0.0121], ["C", 0.8332, 0.5007, 0.0124], ["C", 0.0, 0.8346, 0.0113], ["C", 0.9987, 0.3353, 0.0122], ["Si", 0.1653, 0.6675, 0.0515], ["Si", 0.3338, 0.9998, 0.0508], ["Si", 0.1653, 0.167, 0.0508], ["Si", 0.3329, 0.4991, 0.0512], ["Si", 0.502, 0.8352, 0.051], ["Si", 0.5017, 0.3351, 0.051], ["Si", 0.6674, 0.6672, 0.0504], ["Si", 0.834, 0.9999, 0.0504], ["Si", 0.6665, 0.1668, 0.0501], ["Si", 0.8331, 0.4997, 0.0503], ["Si", 0.9994, 0.8333, 0.0497], ["Si", 0.9992, 0.3333, 0.0502], ["C", 0.1667, 0.5, 0.0633], ["C", 0.3333, 0.8333, 0.0633], ["C", 0.1667, 1.0, 0.0633], ["C", 0.3333, 0.3333, 0.0633], ["C", 0.5, 0.6667, 0.0633], ["C", 0.5, 0.1667, 0.0633], ["C", 0.6667, 0.5, 0.0633], ["C", 0.8333, 0.8333, 0.0633], ["C", 0.6667, 1.0, 0.0633], ["C", 0.8333, 0.3333, 0.0633], ["C", 0.0, 0.6667, 0.0633], ["C", 0.0, 0.1667, 0.0633], ["Si", 0.1667, 0.5, 0.1014], ["Si", 0.3333, 0.8333, 0.1014], ["Si", 0.1667, 1.0, 0.1014], ["Si", 0.3333, 0.3333, 0.1014], ["Si", 0.5, 0.6667, 0.1014], ["Si", 0.5, 0.1667, 0.1014], ["Si", 0.6667, 0.5, 0.1014], ["Si", 0.8333, 0.8333, 0.1014], ["Si", 0.6667, 1.0, 0.1014], ["Si", 0.8333, 0.3333, 0.1014], ["Si", 0.0, 0.6667, 0.1014], ["Si", 0.0, 0.1667, 0.1014], ["C", 0.1667, 0.6667, 0.1141], ["C", 0.3333, 0.0, 0.1141], ["C", 0.1667, 0.1667, 0.1141], ["C", 0.3333, 0.5, 0.1141], ["C", 0.5, 0.8333, 0.1141], ["C", 0.5, 0.3333, 0.1141], ["C", 0.6667, 0.6667, 0.1141], ["C", 0.8333, 0.0, 0.1141], ["C", 0.6667, 0.1667, 0.1141], ["C", 0.8333, 0.5, 0.1141], ["C", 0.0, 0.8333, 0.1141], ["C", 0.0, 0.3333, 0.1141], ["Si", 0.1667, 0.6667, 0.1521], ["Si", 0.3333, 0.0, 0.1521], ["Si", 0.1667, 0.1667, 0.1521], ["Si", 0.3333, 0.5, 0.1521], ["Si", 0.5, 0.8333, 0.1521], ["Si", 0.5, 0.3333, 0.1521], ["Si", 0.6667, 0.6667, 0.1521], ["Si", 0.8333, 0.0, 0.1521], ["Si", 0.6667, 0.1667, 0.1521], ["Si", 0.8333, 0.5, 0.1521], ["Si", 0.0, 0.8333, 0.1521], ["Si", 0.0, 0.3333, 0.1521], ["C", 1.0, 0.5, 0.1647], ["C", 0.1667, 0.8333, 0.1647], ["C", 0.0, 0.0, 0.1647], ["C", 0.1667, 0.3333, 0.1647], ["C", 0.3333, 0.6667, 0.1647], ["C", 0.3333, 0.1667, 0.1647], ["C", 0.5, 0.5, 0.1647], ["C", 0.6667, 0.8333, 0.1647], ["C", 0.5, 1.0, 0.1647], ["C", 0.6667, 0.3333, 0.1647], ["C", 0.8333, 0.6667, 0.1647], ["C", 0.8333, 0.1667, 0.1647], ["Si", 1.0, 0.5, 0.2028], ["Si", 0.1667, 0.8333, 0.2028], ["Si", 0.0, 0.0, 0.2028], ["Si", 0.1667, 0.3333, 0.2028], ["Si", 0.3333, 0.6667, 0.2028], ["Si", 0.3333, 0.1667, 0.2028], ["Si", 0.5, 0.5, 0.2028], ["Si", 0.6667, 0.8333, 0.2028], ["Si", 0.5, 1.0, 0.2028], ["Si", 0.6667, 0.3333, 0.2028], ["Si", 0.8333, 0.6667, 0.2028], ["Si", 0.8333, 0.1667, 0.2028], ["C", 0.1667, 0.6667, 0.2155], ["C", 0.3333, 0.0, 0.2155], ["C", 0.1667, 0.1667, 0.2155], ["C", 0.3333, 0.5, 0.2155], ["C", 0.5, 0.8333, 0.2155], ["C", 0.5, 0.3333, 0.2155], ["C", 0.6667, 0.6667, 0.2155], ["C", 0.8333, 0.0, 0.2155], ["C", 0.6667, 0.1667, 0.2155], ["C", 0.8333, 0.5, 0.2155], ["C", 0.0, 0.8333, 0.2155], ["C", 0.0, 0.3333, 0.2155], ["H", 0.1667, 0.6667, 0.2371], ["H", 0.3333, 0.0, 0.2371], ["H", 0.1667, 0.1667, 0.2371], ["H", 0.3333, 0.5, 0.2371], ["H", 0.5, 0.8333, 0.2371], ["H", 0.5, 0.3333, 0.2371], ["H", 0.6667, 0.6667, 0.2371], ["H", 0.8333, 0.0, 0.2371], ["H", 0.6667, 0.1667, 0.2371], ["H", 0.8333, 0.5, 0.2371], ["H", 0.0, 0.8333, 0.2371], ["H", 0.0, 0.3333, 0.2371], ["O", 0.3407, 0.6673, 0.5843], ["In", 0.4226, 0.8542, 0.7914], ["O", 0.5021, 0.0011, 0.5857], ["In", 0.4752, 0.4929, 0.8892], ["O", 0.0209, 0.3727, 0.8335], ["Ba", 0.7119, 0.7068, 0.6873], ["O", 0.4851, 0.3349, 0.9167], ["O", 0.9636, 0.744, 0.698], ["O", 0.8274, 0.9481, 0.8493], ["O", 0.6429, 0.9187, 0.9118], ["O", 0.4785, 0.0665, 0.6454], ["O", 0.9556, 0.1686, 0.6322], ["In", 0.636, 0.2669, 0.6635], ["O", 0.7099, 0.4463, 0.6891], ["O", 0.3198, 0.1672, 0.5858], ["O", 0.3257, 0.1945, 0.8087], ["In", 0.9504, 0.3514, 0.9437], ["In", 0.4814, 0.1582, 0.608], ["O", 0.5379, 0.3557, 0.7609], ["O", 0.3025, 0.0657, 0.733], ["O", 0.4964, 0.99, 0.965], ["In", 0.4824, 0.6072, 0.7546], ["O", 0.9809, 0.0092, 0.7802], ["O", 0.4119, 0.7533, 0.6377], ["O", 0.0273, 0.4738, 0.6963], ["In", 0.3933, 0.132, 0.7746], ["O", 0.2653, 0.495, 0.7716], ["O", 0.6973, 0.7254, 0.7396], ["Ba", 0.8078, 0.5526, 0.8665], ["O", 0.0219, 0.5273, 0.9678], ["O", 0.7029, 0.932, 0.6688], ["O", 0.2534, 0.8995, 0.7858], ["O", 0.6603, 0.337, 0.5848], ["In", 0.5048, 0.9157, 0.6684], ["Ba", 0.271, 0.539, 0.6739], ["In", 0.9351, 0.5668, 0.6729], ["O", 0.6606, 0.331, 0.9663], ["O", 0.4925, 0.5096, 0.9666], ["In", 0.9508, 0.3421, 0.6132], ["O", 0.295, 0.353, 0.6395], ["Ba", 0.7199, 0.9324, 0.616], ["In", 0.8342, 0.9979, 0.9391], ["O", 0.0794, 0.6742, 0.8693], ["O", 0.6792, 0.8404, 0.967], ["O", 0.9608, 0.2085, 0.9175], ["O", 0.9972, 0.5057, 0.5847], ["In", 0.6934, 0.5021, 0.7915], ["O", 0.3259, 0.7097, 0.8227], ["Ba", 0.7642, 0.1571, 0.8329], ["In", 0.4634, 0.2306, 0.8422], ["Ba", 0.0629, 0.977, 0.8243], ["O", 0.5495, 0.3399, 0.6336], ["O", 0.8186, 0.653, 0.9661], ["In", 0.647, 0.4898, 0.9418], ["In", 0.4431, 0.9721, 0.7285], ["O", 0.6315, 0.9203, 0.8055], ["O", 0.8505, 0.4248, 0.9154], ["Ba", 0.9081, 0.1905, 0.6817], ["O", 0.1523, 0.5038, 0.6278], ["O", 0.0069, 0.0155, 0.9657], ["O", 0.5083, 0.518, 0.5856], ["O", 0.1653, 0.3303, 0.5847], ["Ba", 0.7792, 0.3349, 0.7365], ["O", 0.159, 0.348, 0.9654], ["O", 0.0707, 0.7177, 0.6421], ["O", 0.9858, 0.9875, 0.5861], ["O", 0.6706, 0.3676, 0.8252], ["O", 0.5133, 0.0926, 0.862], ["Ba", 0.1505, 0.2378, 0.7554], ["O", 0.8409, 0.6977, 0.818], ["Ba", 0.192, 0.9442, 0.6787], ["In", 0.1405, 0.1728, 0.6162], ["O", 0.6893, 0.6269, 0.9071], ["Ba", 0.9686, 0.8005, 0.7519], ["Ba", 0.3057, 0.454, 0.821], ["O", 0.8854, 0.5435, 0.77], ["Ba", 0.1938, 0.198, 0.9265], ["O", 0.775, 0.7043, 0.6336], ["Ba", 0.4319, 0.7163, 0.9431], ["Ba", 0.0064, 0.7363, 0.9279], ["In", 0.677, 0.5159, 0.6106], ["Ba", 0.1687, 0.6009, 0.7387], ["O", 0.5624, 0.601, 0.7947], ["O", 0.34, 0.8182, 0.6973], ["O", 0.8366, 0.6672, 0.5838], ["In", 0.7485, 0.8409, 0.8863], ["O", 0.9365, 0.9265, 0.9107], ["In", 0.3314, 0.5001, 0.6098], ["O", 0.8238, 0.1621, 0.9669], ["O", 0.3772, 0.5002, 0.7179], ["O", 0.8271, 0.1708, 0.5847], ["In", 0.9853, 0.8151, 0.6146], ["Ba", 0.0558, 0.6085, 0.8143], ["Ba", 0.7487, 0.9764, 0.7576], ["O", 0.5581, 0.0834, 0.7641], ["O", 0.3598, 0.3229, 0.8625], ["Ba", 0.601, 0.1581, 0.9211], ["O", 0.5794, 0.6728, 0.86], ["O", 0.9346, 0.2134, 0.7346], ["In", 0.2231, 0.7148, 0.6151], ["O", 0.1801, 0.842, 0.9658], ["O", 0.8426, 0.3678, 0.6469], ["O", 0.3275, 0.5529, 0.9017], ["O", 0.5946, 0.1191, 0.698], ["Ba", 0.4599, 0.3277, 0.712], ["In", 0.6864, 0.7716, 0.8228], ["Ba", 0.0693, 0.429, 0.8818], ["O", 0.4396, 0.7927, 0.7512], ["O", 0.1615, 0.8272, 0.5867], ["O", 0.1151, 0.9986, 0.6366], ["Ba", 0.3834, 0.8106, 0.8673]]}, "structure_after_r2scan": {"lattice_angstrom": [[9.228, 5.328, 0.0], [-9.228, 5.328, 0.0], [0.0, 0.0, 49.657]], "sites_fractional": [["Si", 0.9991, 0.4982, 0.5529], ["Si", 0.1675, 0.8301, 0.5536], ["Si", 0.9996, 0.9947, 0.5534], ["Si", 0.1635, 0.3288, 0.5518], ["Si", 0.3314, 0.6622, 0.5516], ["Si", 0.3301, 0.1645, 0.5529], ["Si", 0.4994, 0.4985, 0.5522], ["Si", 0.666, 0.8317, 0.544], ["Si", 0.5007, 0.0012, 0.5529], ["Si", 0.6663, 0.3325, 0.5519], ["Si", 0.8379, 0.6654, 0.5512], ["Si", 0.8312, 0.1688, 0.5527], ["C", 0.167, 0.6654, 0.5396], ["C", 0.3326, 0.9984, 0.5402], ["C", 0.1636, 0.1625, 0.5397], ["C", 0.3329, 0.497, 0.5393], ["C", 0.4985, 0.8322, 0.5393], ["C", 0.4981, 0.3321, 0.5396], ["C", 0.6675, 0.6645, 0.539], ["C", 0.8339, 0.9999, 0.5399], ["C", 0.6653, 0.1657, 0.5391], ["C", 0.8329, 0.498, 0.5389], ["C", 0.0023, 0.8323, 0.5395], ["C", 0.9992, 0.3319, 0.5393], ["Si", 0.1661, 0.6661, 0.5017], ["Si", 0.3331, 0.0, 0.5019], ["Si", 0.1662, 0.1654, 0.5017], ["Si", 0.3325, 0.4986, 0.5014], ["Si", 0.499, 0.8335, 0.5005], ["Si", 0.4989, 0.3326, 0.5016], ["Si", 0.6667, 0.6654, 0.5004], ["Si", 0.8343, 0.0009, 0.5008], ["Si", 0.6663, 0.1671, 0.5015], ["Si", 0.8337, 0.4994, 0.5014], ["Si", 0.0016, 0.8334, 0.5016], ["Si", 0.9996, 0.3335, 0.5016], ["C", 0.1667, 0.5, 0.4886], ["C", 0.3333, 0.8333, 0.4886], ["C", 0.1667, 1.0, 0.4886], ["C", 0.3333, 0.3333, 0.4886], ["C", 0.5, 0.6667, 0.4886], ["C", 0.5, 0.1667, 0.4886], ["C", 0.6667, 0.5, 0.4886], ["C", 0.8333, 0.8333, 0.4886], ["C", 0.6667, 1.0, 0.4886], ["C", 0.8333, 0.3333, 0.4886], ["C", 0.0, 0.6667, 0.4886], ["C", 0.0, 0.1667, 0.4886], ["Si", 0.1667, 0.5, 0.4505], ["Si", 0.3333, 0.8333, 0.4505], ["Si", 0.1667, 1.0, 0.4505], ["Si", 0.3333, 0.3333, 0.4505], ["Si", 0.5, 0.6667, 0.4505], ["Si", 0.5, 0.1667, 0.4505], ["Si", 0.6667, 0.5, 0.4505], ["Si", 0.8333, 0.8333, 0.4505], ["Si", 0.6667, 1.0, 0.4505], ["Si", 0.8333, 0.3333, 0.4505], ["Si", 0.0, 0.6667, 0.4505], ["Si", 0.0, 0.1667, 0.4505], ["C", 0.1667, 0.6667, 0.4378], ["C", 0.3333, 0.0, 0.4378], ["C", 0.1667, 0.1667, 0.4378], ["C", 0.3333, 0.5, 0.4378], ["C", 0.5, 0.8333, 0.4378], ["C", 0.5, 0.3333, 0.4378], ["C", 0.6667, 0.6667, 0.4378], ["C", 0.8333, 0.0, 0.4378], ["C", 0.6667, 0.1667, 0.4378], ["C", 0.8333, 0.5, 0.4378], ["C", 0.0, 0.8333, 0.4378], ["C", 0.0, 0.3333, 0.4378], ["Si", 0.1667, 0.6667, 0.3997], ["Si", 0.3333, 0.0, 0.3997], ["Si", 0.1667, 0.1667, 0.3997], ["Si", 0.3333, 0.5, 0.3997], ["Si", 0.5, 0.8333, 0.3997], ["Si", 0.5, 0.3333, 0.3997], ["Si", 0.6667, 0.6667, 0.3997], ["Si", 0.8333, 0.0, 0.3997], ["Si", 0.6667, 0.1667, 0.3997], ["Si", 0.8333, 0.5, 0.3997], ["Si", 0.0, 0.8333, 0.3997], ["Si", 0.0, 0.3333, 0.3997], ["C", 1.0, 0.5, 0.3872], ["C", 0.1667, 0.8333, 0.3872], ["C", 0.0, 0.0, 0.3872], ["C", 0.1667, 0.3333, 0.3872], ["C", 0.3333, 0.6667, 0.3872], ["C", 0.3333, 0.1667, 0.3872], ["C", 0.5, 0.5, 0.3872], ["C", 0.6667, 0.8333, 0.3872], ["C", 0.5, 1.0, 0.3872], ["C", 0.6667, 0.3333, 0.3872], ["C", 0.8333, 0.6667, 0.3872], ["C", 0.8333, 0.1667, 0.3872], ["Si", 1.0, 0.5, 0.3491], ["Si", 0.1667, 0.8333, 0.3491], ["Si", 0.0, 0.0, 0.3491], ["Si", 0.1667, 0.3333, 0.3491], ["Si", 0.3333, 0.6667, 0.3491], ["Si", 0.3333, 0.1667, 0.3491], ["Si", 0.5, 0.5, 0.3491], ["Si", 0.6667, 0.8333, 0.3491], ["Si", 0.5, 1.0, 0.3491], ["Si", 0.6667, 0.3333, 0.3491], ["Si", 0.8333, 0.6667, 0.3491], ["Si", 0.8333, 0.1667, 0.3491], ["C", 0.1667, 0.6667, 0.3364], ["C", 0.3333, 0.0, 0.3364], ["C", 0.1667, 0.1667, 0.3364], ["C", 0.3333, 0.5, 0.3364], ["C", 0.5, 0.8333, 0.3364], ["C", 0.5, 0.3333, 0.3364], ["C", 0.6667, 0.6667, 0.3364], ["C", 0.8333, 0.0, 0.3364], ["C", 0.6667, 0.1667, 0.3364], ["C", 0.8333, 0.5, 0.3364], ["C", 0.0, 0.8333, 0.3364], ["C", 0.0, 0.3333, 0.3364], ["H", 0.1667, 0.6667, 0.3148], ["H", 0.3333, 0.0, 0.3148], ["H", 0.1667, 0.1667, 0.3148], ["H", 0.3333, 0.5, 0.3148], ["H", 0.5, 0.8333, 0.3148], ["H", 0.5, 0.3333, 0.3148], ["H", 0.6667, 0.6667, 0.3148], ["H", 0.8333, 0.0, 0.3148], ["H", 0.6667, 0.1667, 0.3148], ["H", 0.8333, 0.5, 0.3148], ["H", 0.0, 0.8333, 0.3148], ["H", 0.0, 0.3333, 0.3148], ["Si", 0.0011, 0.502, 0.9996], ["Si", 0.1671, 0.8372, 0.9976], ["Si", 0.9994, 0.9992, 0.999], ["Si", 0.1637, 0.3361, 0.9981], ["Si", 0.3323, 0.6682, 0.0082], ["Si", 0.3349, 0.1682, 0.007], ["Si", 0.5007, 0.5057, 0.9996], ["Si", 0.6744, 0.8347, 0.9995], ["Si", 0.5014, 0.001, 0.9969], ["Si", 0.6693, 0.3321, 0.999], ["Si", 0.8317, 0.664, 0.9988], ["Si", 0.8307, 0.1641, 0.9994], ["C", 0.1664, 0.6705, 0.0129], ["C", 0.3351, 0.0007, 0.012], ["C", 0.1674, 0.1696, 0.012], ["C", 0.3314, 0.4995, 0.0128], ["C", 0.5027, 0.8347, 0.0119], ["C", 0.5021, 0.3372, 0.0122], ["C", 0.6676, 0.6667, 0.0129], ["C", 0.8354, 0.0016, 0.0129], ["C", 0.665, 0.1648, 0.0121], ["C", 0.8339, 0.4995, 0.0125], ["C", 0.9997, 0.8328, 0.0117], ["C", 0.9986, 0.3332, 0.0122], ["Si", 0.1652, 0.6671, 0.0512], ["Si", 0.3337, 0.9997, 0.0507], ["Si", 0.1656, 0.1668, 0.0509], ["Si", 0.3328, 0.4993, 0.0513], ["Si", 0.5017, 0.8345, 0.0509], ["Si", 0.5015, 0.3346, 0.051], ["Si", 0.6676, 0.667, 0.0504], ["Si", 0.8337, 0.9997, 0.0504], ["Si", 0.6665, 0.1664, 0.05], ["Si", 0.8334, 0.4993, 0.0501], ["Si", 0.9993, 0.8327, 0.0497], ["Si", 0.9989, 0.3328, 0.0501], ["C", 0.1667, 0.5, 0.0633], ["C", 0.3333, 0.8333, 0.0633], ["C", 0.1667, 1.0, 0.0633], ["C", 0.3333, 0.3333, 0.0633], ["C", 0.5, 0.6667, 0.0633], ["C", 0.5, 0.1667, 0.0633], ["C", 0.6667, 0.5, 0.0633], ["C", 0.8333, 0.8333, 0.0633], ["C", 0.6667, 1.0, 0.0633], ["C", 0.8333, 0.3333, 0.0633], ["C", 0.0, 0.6667, 0.0633], ["C", 0.0, 0.1667, 0.0633], ["Si", 0.1667, 0.5, 0.1014], ["Si", 0.3333, 0.8333, 0.1014], ["Si", 0.1667, 1.0, 0.1014], ["Si", 0.3333, 0.3333, 0.1014], ["Si", 0.5, 0.6667, 0.1014], ["Si", 0.5, 0.1667, 0.1014], ["Si", 0.6667, 0.5, 0.1014], ["Si", 0.8333, 0.8333, 0.1014], ["Si", 0.6667, 1.0, 0.1014], ["Si", 0.8333, 0.3333, 0.1014], ["Si", 0.0, 0.6667, 0.1014], ["Si", 0.0, 0.1667, 0.1014], ["C", 0.1667, 0.6667, 0.1141], ["C", 0.3333, 0.0, 0.1141], ["C", 0.1667, 0.1667, 0.1141], ["C", 0.3333, 0.5, 0.1141], ["C", 0.5, 0.8333, 0.1141], ["C", 0.5, 0.3333, 0.1141], ["C", 0.6667, 0.6667, 0.1141], ["C", 0.8333, 0.0, 0.1141], ["C", 0.6667, 0.1667, 0.1141], ["C", 0.8333, 0.5, 0.1141], ["C", 0.0, 0.8333, 0.1141], ["C", 0.0, 0.3333, 0.1141], ["Si", 0.1667, 0.6667, 0.1521], ["Si", 0.3333, 0.0, 0.1521], ["Si", 0.1667, 0.1667, 0.1521], ["Si", 0.3333, 0.5, 0.1521], ["Si", 0.5, 0.8333, 0.1521], ["Si", 0.5, 0.3333, 0.1521], ["Si", 0.6667, 0.6667, 0.1521], ["Si", 0.8333, 0.0, 0.1521], ["Si", 0.6667, 0.1667, 0.1521], ["Si", 0.8333, 0.5, 0.1521], ["Si", 0.0, 0.8333, 0.1521], ["Si", 0.0, 0.3333, 0.1521], ["C", 1.0, 0.5, 0.1647], ["C", 0.1667, 0.8333, 0.1647], ["C", 0.0, 0.0, 0.1647], ["C", 0.1667, 0.3333, 0.1647], ["C", 0.3333, 0.6667, 0.1647], ["C", 0.3333, 0.1667, 0.1647], ["C", 0.5, 0.5, 0.1647], ["C", 0.6667, 0.8333, 0.1647], ["C", 0.5, 1.0, 0.1647], ["C", 0.6667, 0.3333, 0.1647], ["C", 0.8333, 0.6667, 0.1647], ["C", 0.8333, 0.1667, 0.1647], ["Si", 1.0, 0.5, 0.2028], ["Si", 0.1667, 0.8333, 0.2028], ["Si", 0.0, 0.0, 0.2028], ["Si", 0.1667, 0.3333, 0.2028], ["Si", 0.3333, 0.6667, 0.2028], ["Si", 0.3333, 0.1667, 0.2028], ["Si", 0.5, 0.5, 0.2028], ["Si", 0.6667, 0.8333, 0.2028], ["Si", 0.5, 1.0, 0.2028], ["Si", 0.6667, 0.3333, 0.2028], ["Si", 0.8333, 0.6667, 0.2028], ["Si", 0.8333, 0.1667, 0.2028], ["C", 0.1667, 0.6667, 0.2155], ["C", 0.3333, 0.0, 0.2155], ["C", 0.1667, 0.1667, 0.2155], ["C", 0.3333, 0.5, 0.2155], ["C", 0.5, 0.8333, 0.2155], ["C", 0.5, 0.3333, 0.2155], ["C", 0.6667, 0.6667, 0.2155], ["C", 0.8333, 0.0, 0.2155], ["C", 0.6667, 0.1667, 0.2155], ["C", 0.8333, 0.5, 0.2155], ["C", 0.0, 0.8333, 0.2155], ["C", 0.0, 0.3333, 0.2155], ["H", 0.1667, 0.6667, 0.2371], ["H", 0.3333, 0.0, 0.2371], ["H", 0.1667, 0.1667, 0.2371], ["H", 0.3333, 0.5, 0.2371], ["H", 0.5, 0.8333, 0.2371], ["H", 0.5, 0.3333, 0.2371], ["H", 0.6667, 0.6667, 0.2371], ["H", 0.8333, 0.0, 0.2371], ["H", 0.6667, 0.1667, 0.2371], ["H", 0.8333, 0.5, 0.2371], ["H", 0.0, 0.8333, 0.2371], ["H", 0.0, 0.3333, 0.2371], ["O", 0.3429, 0.6634, 0.5842], ["In", 0.4434, 0.8234, 0.7926], ["O", 0.5019, 0.9956, 0.5854], ["In", 0.4874, 0.4771, 0.8898], ["O", 0.0381, 0.3438, 0.8339], ["Ba", 0.722, 0.6871, 0.6874], ["O", 0.4856, 0.3236, 0.9192], ["O", 0.9785, 0.7272, 0.698], ["O", 0.8536, 0.9206, 0.8503], ["O", 0.6587, 0.904, 0.9112], ["O", 0.4928, 0.0566, 0.6451], ["O", 0.9637, 0.1569, 0.6314], ["In", 0.6486, 0.2551, 0.6634], ["O", 0.728, 0.4263, 0.6908], ["O", 0.3242, 0.1642, 0.586], ["O", 0.3459, 0.1605, 0.811], ["In", 0.9754, 0.3408, 0.9439], ["In", 0.4863, 0.1527, 0.6083], ["O", 0.5583, 0.3285, 0.7635], ["O", 0.318, 0.0393, 0.7352], ["O", 0.4957, 0.986, 0.965], ["In", 0.5053, 0.5813, 0.7546], ["O", 0.9994, 0.9754, 0.7808], ["O", 0.4208, 0.7452, 0.6376], ["O", 0.0468, 0.4571, 0.6971], ["In", 0.4156, 0.1033, 0.7764], ["O", 0.2881, 0.4554, 0.7701], ["O", 0.7193, 0.7024, 0.7402], ["Ba", 0.825, 0.5263, 0.8674], ["O", 0.0204, 0.5182, 0.9674], ["O", 0.7144, 0.9156, 0.6686], ["O", 0.2781, 0.8725, 0.7875], ["O", 0.661, 0.3324, 0.5847], ["In", 0.5185, 0.9048, 0.6685], ["Ba", 0.2916, 0.526, 0.674], ["In", 0.9518, 0.5488, 0.6739], ["O", 0.6609, 0.3282, 0.9666], ["O", 0.4909, 0.5107, 0.9673], ["In", 0.9619, 0.3339, 0.6128], ["O", 0.3048, 0.344, 0.638], ["Ba", 0.7274, 0.9221, 0.6159], ["In", 0.8433, 0.9869, 0.939], ["O", 0.0999, 0.6525, 0.8692], ["O", 0.6822, 0.8381, 0.9673], ["O", 0.984, 0.1923, 0.9185], ["O", 0.9989, 0.5003, 0.5852], ["In", 0.7138, 0.4755, 0.7931], ["O", 0.3426, 0.6743, 0.823], ["Ba", 0.7843, 0.1286, 0.8371], ["In", 0.4833, 0.2071, 0.8443], ["Ba", 0.0837, 0.943, 0.8248], ["O", 0.5619, 0.3331, 0.6345], ["O", 0.8204, 0.6507, 0.9664], ["In", 0.6425, 0.4858, 0.9438], ["In", 0.4588, 0.9465, 0.7293], ["O", 0.6503, 0.8983, 0.8083], ["O", 0.8771, 0.4043, 0.9137], ["Ba", 0.9206, 0.1727, 0.6811], ["O", 0.1597, 0.4975, 0.6284], ["O", 0.0089, 0.0135, 0.967], ["O", 0.5128, 0.5156, 0.5854], ["O", 0.1655, 0.3265, 0.5847], ["Ba", 0.7989, 0.3064, 0.7372], ["O", 0.1641, 0.3437, 0.9658], ["O", 0.0762, 0.7064, 0.6423], ["O", 0.9909, 0.9843, 0.5861], ["O", 0.6892, 0.34, 0.827], ["O", 0.5325, 0.0766, 0.8668], ["Ba", 0.1656, 0.1972, 0.7548], ["O", 0.8587, 0.6668, 0.8194], ["Ba", 0.2063, 0.9252, 0.6782], ["In", 0.1492, 0.1626, 0.6154], ["O", 0.706, 0.6063, 0.9074], ["Ba", 0.9845, 0.7674, 0.7514], ["Ba", 0.3244, 0.4225, 0.8202], ["O", 0.9043, 0.5138, 0.7709], ["Ba", 0.2032, 0.1647, 0.9296], ["O", 0.7813, 0.6956, 0.6339], ["Ba", 0.4422, 0.7169, 0.9426], ["Ba", 0.0083, 0.7074, 0.9281], ["In", 0.6806, 0.5088, 0.6105], ["Ba", 0.1903, 0.5708, 0.7399], ["O", 0.5859, 0.5801, 0.7951], ["O", 0.3557, 0.7979, 0.698], ["O", 0.8369, 0.6659, 0.5838], ["In", 0.7651, 0.8187, 0.8872], ["O", 0.9473, 0.9059, 0.9127], ["In", 0.3358, 0.4948, 0.6093], ["O", 0.8256, 0.1585, 0.9665], ["O", 0.4093, 0.4861, 0.7164], ["O", 0.8272, 0.1652, 0.5849], ["In", 0.9909, 0.8059, 0.6149], ["Ba", 0.0731, 0.58, 0.8152], ["Ba", 0.7675, 0.949, 0.7596], ["O", 0.5801, 0.0589, 0.7638], ["O", 0.3823, 0.3067, 0.863], ["Ba", 0.6181, 0.1553, 0.9216], ["O", 0.5967, 0.6543, 0.8608], ["O", 0.951, 0.1783, 0.7339], ["In", 0.2297, 0.7086, 0.6153], ["O", 0.1787, 0.8416, 0.9658], ["O", 0.8553, 0.3543, 0.6475], ["O", 0.3515, 0.5543, 0.9016], ["O", 0.6033, 0.0998, 0.698], ["Ba", 0.484, 0.3047, 0.715], ["In", 0.7073, 0.7461, 0.8238], ["Ba", 0.094, 0.4086, 0.8818], ["O", 0.4597, 0.7649, 0.7524], ["O", 0.1631, 0.8213, 0.5868], ["O", 0.1268, 0.9895, 0.6367], ["Ba", 0.402, 0.787, 0.8675]]}, "definitions": "The barrier for holes is the channel's valence edge less the insulator's, and that for electrons is the insulator's conduction edge less the channel's. By our own rule, the glass's valence edge passes over one filled level for every 20 anions, which in oxides usually puts it 0.2 to 0.7 eV under the highest, and with nitrogen can put it further. Its conduction edge passes over up to as many empty levels that are spread over fewer than ten atoms.", "notes_on_the_results": {"known_limit": "Against 12 measured cases on GaN and SiC, ten of this method's conduction edges were within about 0.8 eV, as often high as low. MgO's was about 3 eV too low, and that of an oxide of Al and Ti 1.5 eV too high. So a change in the barrier for electrons between insulators was no better than predicting none. "}, "run_times": ["r²SCAN and HSE06 on the channel's crystal (8 atoms): 8 s on 16 vCPUs (Intel Xeon).", "melt, quench and vibrations of the glass with PET-MAD, 6 runs (99 atoms): 1,519 to 2,910 s each on 4 vCPUs (AMD EPYC).", "r²SCAN relaxation of the glass in the DFT code, 6 runs (99 atoms): 321 to 1,071 s each on 16 vCPUs (AMD EPYC, Intel Xeon).", "levels of the glass in the DFT code, once with HSE06 and twice with dielectric-dependent PBE0, 6 runs (99 atoms): 305 to 490 s each on 16 vCPUs (AMD EPYC).", "melt and quench of the insulator on the channel with PET-MAD, 10 runs (279 atoms): 739 to 1,458 s each on 16 vCPUs (AMD EPYC, Intel Xeon).", "r²SCAN relaxation of the stack in the DFT code, 10 runs (375 atoms): 306 to 617 s each on 16 vCPUs (AMD EPYC, Intel Xeon)."]}